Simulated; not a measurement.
{"formula": "Sc11Ir4In9", "space_group": "Cmmm", "property": "Mössbauer parameters", "of": {"nucleus": "193Ir"}, "method": {"name": "r²SCAN", "program": "dft", "known_error": "These runs use the DFT code's usual PAW data, as the ground state did."}, "notes": ["The hyperfine field rests on the calculated magnetic order, leaves out its orbital and dipolar parts, which can be as large, and isn't given as a value. It has hardly been tested at this nucleus, and may be several times off.", "Spin–orbit coupling is left out, which can move the gradients at and beside Ir and In. In our tests it moved some heavy elements' by next to nothing, and Bi's in Bi₂Se₃ by over half.", "The gradients are those of the magnetic state, whose order, uneven filling of the orbitals or slight distortion can give a site a gradient or an asymmetry that the structure's symmetry forbids."], "caution": "The crystal's structure or ground state is in some doubt; see the notes after the results.", "structure": {"cell": {"a": 14.153, "b": 21.196, "c": 3.31}, "sites": [["Sc", "2a", 0, 0, 0], ["Sc", "4g", 0.3122, 0, 0], ["Sc", "4i", 0, 0.1577, 0], ["Sc", "4i", 0, 0.3742, 0], ["Sc", "8p", 0.2441, 0.1708, 0], ["Ir", "8q", 0.1536, 0.3974, 0.5], ["In", "2c", 0.5, 0, 0.5], ["In", "8q", 0.1054, 0.2615, 0.5], ["In", "8q", 0.1454, 0.0717, 0.5]], "relaxed_in": "r²SCAN", "starting_structure": "a calculated one from the Alexandria database"}, "values": {"sites": {"Ir": {"isomer_shift_mm_per_s": 1.4, "quadrupole_splitting_mm_per_s": 4.6, "Vzz_1e21_V_per_m2": 27.1, "asymmetry": 0.8, "Vzz_axis": "along c", "contact_hyperfine_field_T": null}}}, "ground_state": {"method": "r²SCAN", "program": "dft", "energy_above_hull_meV_per_atom": 2, "magnetic_order": "ferromagnetic", "kind_of_order_is_decided_in_this_method": false}, "notes_on_the_results": {"notes": ["The parameters are for atoms at rest. Velocities are for the γ ray of 73 keV. The splitting has the sign of eQVzz, for the ground level's tabulated quadrupole moment Q of +751 mb (Stone, IAEA, INDC(NDS)-0833, 2021).", "At Ir the calculation gives a contact hyperfine field of −3.1 T, counted as positive along the crystal's net spin moment.", "By Löwdin's projections in the DFT code, Ir's d orbitals hold 8.12 electrons, and dxy + dx²−y² − (dxz + dyz)/2 − dz² is +0.10, with z along the axis of Vzz. These counts move charge from anions to cations, so they compare only between sites with like neighbours, and to about 0.03 electron. A positive imbalance makes Vzz more positive, but uneven p orbitals, which aren't counted, often outweigh it.", "The isomer shift is against Ir metal, from the density at the nucleus by a straight line that is fitted to the measured shifts of 7 sites. So few sites make the known error itself unsure, and five of them are complex ions, which we calculated in salts of our own choice.", "The remaining notes are on the crystal's structure and ground state.", "The magnetic order is undecided, since the lowest states are too close to rank with confidence. DFT often gives a metal weak moments that the real one lacks, so this one's may not be real."]}, "run_times": {"this_property": ["r²SCAN single point with electric field gradients (24 atoms, 390 k-points, spin-polarised): 2.8 min on 16 vCPUs (Intel Xeon).", "r²SCAN single point with electric field gradients on a coarser k-mesh as a check (24 atoms, 192 k-points, spin-polarised): 3.4 min on 16 vCPUs (Intel Xeon).", "r²SCAN single point (24 atoms, 192 k-points, spin-polarised): 90 s on 16 vCPUs (AMD EPYC).", "Together these used 2.0 vCPU-hours."]}}